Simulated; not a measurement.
{"formula": "Ta5Nb2Co6", "space_group": "R-3m", "property": "magnetic ground state among collinear orders", "method": {"name": "r²SCAN", "program": "dft", "known_error": "On metals of V to Ni other than oxides and halides in our tests, it told rightly whether a magnet has a net moment or is an antiferromagnet in 82 of 96, made strong magnets' net moments 14% too large on average, and gave moments to 13 of 22 that have no magnetic order. Its competing phases and elements may have used any of our builds. Put on one zero, their energies agreed within 0.13 meV per atom in nine of ten, but about one magnetic run in fifty ended in another state."}, "notes": ["The moments are spins alone, and a site's is that within a sphere whose radius is about 0.4 of its atom's shortest bond.", "The values with spin–orbit coupling rest on a further run, with no atom moved and the spins started along c. All the others leave it out.", "r²SCAN puts the magnetic metals Cr, Fe and Co too low in energy beside many of their compounds, so one that has been made can seem unstable, most of all where that element is among its competing phases.", "Plain r²SCAN's moments in the antiferromagnetic metals that we tested were about right where the measured ones are large, but 1 to 2 μB too high where those are about 2 μB or less. Plain r²SCAN also gives moments, small or large, to many metals that have no magnetic order."], "caution": "Some of these results are doubtful; see the notes after them.", "values": {"magnetic_order": "antiferromagnetic", "kind_of_order_is_decided_in_this_method": false, "net_moment_μB_per_formula_unit": 0.0, "site_moments_μB": {"Co": [0.92, -0.92, 0.7, -0.7]}, "with_spin_orbit": {"sizes_of_spin_moments_μB": {"Co": {"from": 0.69, "to": 0.92}}}, "without_it_on_the_same_k_points": {"sizes_of_spin_moments_μB": {"Co": {"from": 0.71, "to": 0.93}}}, "list_of_orders": [{"order": "the ground state's order (spins opposed in 2/3 of the Co–Co pairs at 2.41 Å, none at 2.54 Å and 1/3 at 4.59 Å)", "energy_meV_per_magnetic_atom": -5.5}, {"order": "spins opposed in 2/3 of the Co–Co pairs at 2.41 Å, 2/3 at 2.54 Å and none at 4.59 Å (0.4 to 0.7 μB on Co)", "energy_meV_per_magnetic_atom": -3.1}, {"order": "spins opposed in 2/3 of the Co–Co pairs at 2.41 Å, 2/3 at 2.54 Å and 1/3 at 4.59 Å (0.3 to 0.7 μB on Co)", "energy_meV_per_magnetic_atom": -3.0}, {"order": "spins opposed in 2/3 of the Co–Co pairs at 2.41 Å, 2/3 at 2.54 Å and all at 4.59 Å (0.4 μB on Co)", "energy_meV_per_magnetic_atom": -0.5}, {"order": "no moments", "energy_meV_per_magnetic_atom": 0}]}, "structure": {"cell": {"a": 4.965, "c": 25.887}, "sites": [["Ta", "3a", 0, 0, 0], ["Ta", "6c", 0, 0, 0.1656], ["Ta", "6c", 0, 0, 0.3464], ["Nb", "6c", 0, 0, 0.451], ["Co", "18h", 0.1618, 0.8382, 0.7446]], "relaxed_in": "r²SCAN", "starting_structure": "a calculated one from the Open Quantum Materials Database"}, "ground_state": {"method": "r²SCAN", "program": "dft", "energy_above_hull_meV_per_atom": 47}, "notes_on_the_results": {"notes": ["By their coarse meshes of k-points, the list's energies can be several meV off.", "The magnetic order is undecided, since the lowest states are too close to rank with confidence. One of them has a net moment of 1.0 μB per formula unit, and the values are for another. Spins are opposed in 2/3 of the Co–Co pairs at 2.41 Å and in none at 2.55 Å. DFT often gives a metal weak moments that the real one lacks, so this one's may not be real.", "This is the lowest state found from 13 collinear starts. The list's distances and energies, per Co, are from rougher runs with fewer k-points, on the structure relaxed from parallel spins. With the two compared states relaxed and with the full k-points, this state lies 6.5 meV per Co below the state without moments.", "In its magnetic order, a distortion strains the crystal by up to 0.2%, which is averaged out in the structure that is given."]}}